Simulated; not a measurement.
{"formula": "Ba2Nd2Co4O11", "space_group": "Pmmm", "property": "surface energy and band edges", "of": {"face": "(0 0 1)", "terminations": ["Nd, with Ba at 0.16 Å beneath it as cut", "Co2O4, with Nd at 1.82 Å beneath it as cut"]}, "method": {"name": "r²SCAN on a slab", "program": "our DFT code", "known_error": "We haven't tested such a face's values against measurement."}, "notes": ["The slab was started in the crystal's magnetic order, and no other was tried at the face.", "The surface stress is rough: in our test on one face of a metal, it went from 0.8 to 1.9 N/m with the mesh and the thickness.", "The moments are sizes, for each element's outermost atoms, however deep those lie. Each is within a sphere whose radius is about 0.4 of its atom's shortest bond, so a change in that bond at the face changes the value by that alone.", "The cut breaks 13.1 Ba–O (2.82 to 2.83 Å), 13.1 Nd–O (2.53 to 2.71 Å) and 6.6 Co–O (2.09 Å) bonds per nm², for the two new faces together.", "The slab's two sides differ, so its energy and stress are their means, and any pair of numbers is in the order of the terminations.", "The slab's atoms weren't shaken in DFT, so any distortion that orders the orbitals at the face may have been missed. In our tests with a U on six faces whose ions have a choice of orbitals, shaking lowered two surface energies, by 12 and 23%.", "The slab is bare and stoichiometric. A learned potential (PET-OMat) chose its cut and starting positions, from which r²SCAN relaxed it, with its middle held. A reconstruction may have been missed.", "The remaining notes are on the crystal's structure and ground state.", "Nd is calculated as trivalent, with its 4f electrons held in the core, so their moment and levels are left out. Its PAW file is pslibrary's, regenerated with an added f projector that was set by agreement with VASP.", "r²SCAN can choose the wrong magnetic order, or give one to a crystal that really has none."], "caution": "Some of these results are doubtful; see the notes after them.", "values": {"mean_surface_energy_J_per_m2": 1.29, "ionisation_energy_eV": null, "electron_affinity_eV": null, "mean_tensile_surface_stress_averaged_over_directions_N_per_m": 2.0, "outer_atoms_move_out_from_slab_middle_A": [{"Nd": -0.27}, {"Co": -0.06, "O": {"least": -0.16, "greatest": 0.06}}], "moment_within_spheres_of_topmost_atoms_μB": [{"Co": {"least": 2.3, "greatest": 2.65}}, {"Co": 2.42}], "their_moment_within_spheres_in_the_crystal_μB": [{"Co": 2.62}, {"Co": 2.7}]}, "structure": {"cell": {"a": 4.023, "b": 7.581, "c": 7.753}, "sites": [["Ba", "2q", 0, 0, 0.2547], ["Nd", "2r", 0, 0.5, 0.2344], ["Co", "2o", 0.5, 0.2507, 0], ["Co", "2p", 0.5, 0.2533, 0.5], ["O", "1b", 0.5, 0, 0], ["O", "1d", 0.5, 0, 0.5], ["O", "1f", 0.5, 0.5, 0], ["O", "2m", 0, 0.2676, 0], ["O", "2n", 0, 0.3008, 0.5], ["O", "4v", 0.5, 0.2945, 0.2664]], "relaxed_in": "r²SCAN", "starting_structure": "a measured one from the Crystallography Open Database", "slab": {"atoms": 114, "thickness_A": 23.3, "surface_cell": {"a": 7.58, "b": 8.05, "gamma": 90.0}}}, "ground_state": {"method": "r²SCAN", "program": "our DFT code", "energy_above_hull_meV_per_atom": 26, "magnetic_order_without_4f_moments": "antiferromagnetic"}, "notes_on_the_results": {"notes": ["Those differ slightly, which adds to the error of any difference between the runs, and can by itself fail a check.", "Once relaxed, the slab seems to have an electric field inside, which tilts its levels from one face to the other. So its levels are unreliable, and aren't given as values.", "The slab has no gap. That may be because its faces have states of their own or charge passes between them, but also because its d or f electrons have filled other orbitals than in the crystal, so all its values are doubtful.", "In r²SCAN+U (U = 2.3 eV on Co) the crystal is a metal. Here it's relaxed and cut without the U, which our slabs keep only for closed shells, or for magnets with a clear gap. The slab's d or f electrons may still have settled in other orbitals than the crystal's, which isn't checked directly.", "Another cut of this face gives 1.09 J/m², as the mean of its two sides.", "The remaining notes are on the crystal's structure and ground state.", "Without a U, the gap in r²SCAN of a compound with moments on an open d shell can be several times too narrow."]}, "run_times": {"this_property": ["The learned potential PET-OMat, first guess at the structure, which DFT may not use (38 atoms): 8 s on 4 vCPUs (AMD EPYC).", "The learned potential PET-OMat, screening and relaxations of candidate slabs, 4 runs: from 70 s (at most 96 atoms, 1 face) to 5.6 min (at most 200 atoms, 6 faces) on 16 vCPUs, summing to 15 min.", "Our DFT code, r²SCAN single point, 18 runs (spin-polarised): from 35 s (38 atoms, 80 k-points) to 22 min (114 atoms, 56 k-points, cell with vacuum) on 16 vCPUs, summing to 90 min.", "Our DFT code, r²SCAN relaxation in a fixed cell, 2 runs (76 atoms, spin-polarised, cell with vacuum): 59 min (9 k-points, 12 steps) and 62 min (25 k-points, 6 steps) on 16 vCPUs (AMD EPYC).", "Our DFT code, r²SCAN single point (76 atoms, 49 k-points, spin-polarised, cell with vacuum): 48 min on 16 vCPUs (AMD EPYC).", "Our DFT code, r²SCAN relaxation in a fixed cell, 7 runs (spin-polarised, cell with vacuum): from 2.6 min (76 atoms, 9 k-points, 8 steps) to 31 min (114 atoms, 25 k-points, 23 steps) on 16 vCPUs (AMD EPYC), summing to 61 min.", "Our DFT code, r²SCAN single point with band energies, 4 runs (spin-polarised): from 16 s (38 atoms, 3×3×3 k-mesh, bands at 1 k-point) to 16 min (114 atoms, 16 k-points, bands at 20 k-points, cell with vacuum) on 16 vCPUs, summing to 22 min.", "Our DFT code, HSE06 single point with band energies, 2 runs (38 atoms, 3×3×3 k-mesh, bands at 2 k-points, spin-polarised): 7.6 to 11 min each on 32 vCPUs (AMD EPYC).", "Our DFT code, PBEsol+U single point, 2 runs (38 atoms, 8 k-points, spin-polarised): 30 to 37 s each on 4 vCPUs (AMD EPYC).", "Our DFT code, PBEsol+U search for the lowest filling of the orbitals (38 atoms, 8 k-points, spin-polarised, light settings): 4.3 min on 4 vCPUs (AMD EPYC).", "Our DFT code, HSE06 single point, with its SCF unconverged, 5 runs (76 atoms, spin-polarised, cell with vacuum): from 12 min (6 k-points) to 28 min (9 k-points) on 32 vCPUs, summing to 1.7 h.", "Our DFT code, HSE06 single point, unfinished (76 atoms, 4 k-points, spin-polarised, cell with vacuum): 5.0 h on 32 vCPUs (AMD EPYC).", "Together these used 320 vCPU-hours.", "These runs were for 4 cuts of its faces together."]}}